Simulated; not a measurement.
{"formula": "Ca2MgReN4", "space_group": "Pmn2_1", "property": "magnetic ground state among collinear orders", "method": {"name": "r²SCAN", "program": "dft", "known_error": "On insulators without a U in our tests, it told rightly whether a magnet has a net moment or is an antiferromagnet in 124 of 135, missed measured ordered moments by 0.4 μB on average, and gave an order to 9 of 22 that really have none. Its competing phases and elements may have used any of our builds. Put on one zero, their energies agreed within 0.13 meV per atom in nine of ten, but about one magnetic run in fifty ended in another state."}, "notes": ["The moments are spins alone, and a site's is that within a sphere whose radius is about 0.4 of its atom's shortest bond.", "A label such as N1 counts that element's sites, in the structure's order.", "The values with spin–orbit coupling rest on a further run, with no atom moved and the spins started along c. All the others leave it out."], "caution": "Some of these results are doubtful; see the notes after them.", "structure": {"cell": {"a": 7.135, "b": 6.261, "c": 5.514}, "sites": [["Ca", "4b", 0.2441, 0.1761, 0], ["Mg", "2a", 0, 0.3546, 0.4912], ["Re", "2a", 0, 0.6701, 0.9821], ["N", "2a", 0, 0.4035, 0.1202], ["N", "2a", 0, 0.6545, 0.651], ["N", "4b", 0.232, 0.8004, 0.0583]], "relaxed_in": "r²SCAN", "starting_structure": "a calculated one from the Alexandria database"}, "values": {"magnetic_order": "antiferromagnetic", "kind_of_order_is_decided_in_this_method": true, "net_moment_μB_per_formula_unit": 0.0, "site_moments_μB": {"Re": [0.26, -0.26], "N1": [0.04, -0.04], "N3": [0.05, -0.05]}, "with_spin_orbit": {"sizes_of_spin_moments_μB": {"Re": 0.26}}, "without_it_on_the_same_k_points": {"sizes_of_spin_moments_μB": {"Re": 0.26}}, "list_of_orders": [{"order": "the ground state's order (spins opposed in none of the Re–Re pairs at 4.98 Å, all at 6.12 Å and all at 6.27 Å)", "energy_meV_per_magnetic_atom": -6.7}, {"order": "spins opposed in half of the Re–Re pairs at 4.98 Å, half at 6.12 Å and all at 6.27 Å", "energy_meV_per_magnetic_atom": -5.1}, {"order": "spins opposed in half of the Re–Re pairs at 4.98 Å, half at 6.12 Å and none at 6.27 Å", "energy_meV_per_magnetic_atom": -1.0}, {"order": "parallel spins", "energy_meV_per_magnetic_atom": 0}, {"order": "spins opposed in all of the Re–Re pairs at 4.98 Å, all at 6.12 Å and none at 6.27 Å", "energy_meV_per_magnetic_atom": 3.5}]}, "ground_state": {"method": "r²SCAN", "program": "dft", "energy_above_hull_meV_per_atom": 46}, "notes_on_the_results": {"notes": ["By their coarse meshes of k-points, the list's energies can be several meV off.", "Spins are parallel out to 5.51 Å, and opposed in all of the Re–Re pairs at 6.12 Å and in all at 6.26 Å. The spins form (010) layers 2.1 to 4.1 Å apart, two up and two down.", "This is the lowest state found from 11 collinear starts. The list's distances and energies, per Re, are from rougher runs with fewer k-points, on the structure relaxed from parallel spins. With the two compared states relaxed and with the full k-points, this state lies 7.1 meV per Re below parallel spins. The list leaves out further states, from +0.8 up.", "In r²SCAN, a gap as narrow as this crystal's is often half the real one, or less."]}}